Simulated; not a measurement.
{"formula": "Bi2MnGeS6", "space_group": "R3", "property": "orbital make-up of the electronic states", "method": {"name": "r²SCAN, with Löwdin's projections of the states", "program": "our DFT code", "known_error": "In our tests on 61 crystals, our DFT code and VASP agreed within 0.05 eV on a centre and 1 point on a share nine times in ten, but another choice of orbitals often changes a share by 10 to 60% of itself, and typically moves a centre by 0.1 eV, or by 0.3 for an early metal's d and 0.7 for a metal's p."}, "notes": ["Our DFT code projects the states on free atoms' orbitals, made orthogonal by Löwdin's method, and our own script averages over energy, so counts and shares are approximate.", "A shell's centre is the mean energy of the middle 80% of its filled states, over all its element's atoms, and its marks are the means around their 10% and 90% points. Its count includes its share of the bonds, so a formally empty shell has one too.", "Energies are from the valence-band top, and states are counted down to −12 eV, or −17 for Bi 6s, Bi 6p, Ge 4s, Ge 4p and S 3p. A shell may have gaps between its marks, so its centre is a mean and needn't be a level. Weight in a distant band can pull a mark far out, and the centre too.", "The shares of the highest filled and the lowest empty state are means over any states that are degenerate with them. Those within 0.3 eV can differ, since a flatter band nearby can outweigh that state.", "The rest of the states lies in shells that aren't named, such as most elements' outer s, or in no orbital, as between the atoms. Most metals' empty p shells aren't projected on, so their neighbours' counts and shares take in part of that weight.", "These states are calculated without spin–orbit coupling, which would split Bi 6p.", "The remaining notes are on the crystal's structure and ground state.", "Without spin–orbit coupling, the gap in r²SCAN of a compound of Pb, Bi or Po can be far wider than the real one, as it is in PbTe and Bi₂Te₃.", "r²SCAN can choose the wrong magnetic order, or give one to a crystal that really has none."], "caution": "The crystal's structure or ground state is in some doubt; see the notes after the results.", "structure": {"cell": {"a": 6.749, "c": 17.117}, "sites": [["Bi", "3a", 0, 0, 0], ["Bi", "3a", 0, 0, 0.5018], ["Mn", "3a", 0, 0, 0.7111], ["Ge", "3a", 0, 0, 0.2063], ["S", "9b", -0.0224, 0.5865, 0.4454], ["S", "9b", 0.0785, 0.337, 0.2782]], "relaxed_in": "r²SCAN", "starting_structure": "a calculated one from the Alexandria database"}, "values": {"filled_shells": {"Bi 6s": {"electrons_per_atom": 2.0, "centre_eV": -10.31, "lower_mark_eV": -14.0, "upper_mark_eV": -3.5}, "Bi 6p": {"electrons_per_atom": 2.1, "centre_eV": null, "lower_mark_eV": null, "upper_mark_eV": -2.1}, "Mn 3d": {"electrons_per_atom": 5.3, "centre_eV": -2.92, "lower_mark_eV": -4.4, "upper_mark_eV": -1.0}, "Ge 4s": {"electrons_per_atom": 1.3, "centre_eV": -9.47, "lower_mark_eV": -14.6, "upper_mark_eV": -4.3}, "Ge 4p": {"electrons_per_atom": 2.1, "centre_eV": null, "lower_mark_eV": null, "upper_mark_eV": -2.3}, "S 3p": {"electrons_per_atom": 4.7, "centre_eV": -2.78, "lower_mark_eV": -5.8, "upper_mark_eV": -0.8}}, "shares_within_0.3_eV_of_the_valence_band_top_percent": {"S 3p": 73, "Mn 3d": 17, "Bi 6s": 3, "Ge 4p": 1, "Bi 6p": 1, "Ge 4s": 1, "the rest": 3}, "shares_within_0.3_eV_of_the_conduction_band_bottom_percent": {"S 3p": 53, "Ge 4s": 25, "Mn 3d": 8, "Bi 6p": 4, "Ge 4p": 1, "the rest": 9}, "shares_of_the_highest_filled_state_percent": {"S 3p": 67, "Mn 3d": 29, "Bi 6p": 1, "the rest": 3}, "shares_of_the_lowest_empty_state_percent": {"S 3p": 48, "Ge 4s": 25, "Mn 3d": 15, "Bi 6p": 4, "Ge 4p": 1, "the rest": 7}}, "ground_state": {"method": "r²SCAN", "program": "our DFT code", "energy_above_hull_meV_per_atom": 123, "magnetic_order": "antiferromagnetic"}, "notes_on_the_results": {"notes": ["Part of Bi 6p lies far down, among the s bands, which pull its lower mark down to −12.4 eV, and can pull its centre too, which comes out at −4.54 eV, so neither is given as a value.", "Part of Ge 4p lies far down, among the s bands, which pull its lower mark down to −13.4 eV, and can pull its centre too, which comes out at −6.76 eV, so neither is given as a value.", "The remaining notes are on the crystal's structure and ground state.", "In its magnetic order, a distortion strains the crystal by up to 0.5% and shifts atoms by up to 0.01 Å, which is averaged out in the structure that is given."]}, "run_times": {"this_property": ["Our DFT code, r²SCAN single point with density of states (20 atoms, 75 k-points, 384-point k-mesh for the density of states, spin-polarised): 2.0 min on 16 vCPUs (AMD EPYC)."]}}